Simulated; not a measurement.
{"material": "amorphous Nd₀.₉Al₀.₁O₁.₅ on GaN", "family": "amorphous insulators on GaN and silicon carbide", "design": {"channel": "GaN", "host": "Nd", "guest": "Al", "share": 0.1, "nitrogen": 0}, "what": "one cell of amorphous Nd₀.₉Al₀.₁O₁.₅", "formula": "Al4Nd34O57", "method": "Quenched from the melt with the learned potential PET-MAD, which also gave the vibrations, and relaxed with its cell in r²SCAN (our DFT code). The gap with vibrations is from one snapshot, so its difference from the gap at rest is noisy. A gap is at Γ. It passes over one filled level for every 20 anions, and up to as many empty ones that are spread over fewer than ten atoms. The optical permittivity is from r²SCAN in VASP.", "check_against_measurements": {"summary": "Barriers for holes were compared with 18 photoemission values from three groups, mostly of simple oxides on GaN. A change of insulator within one group's values was 0.63 eV off, against 1.03 eV for predicting no change, but among the metal oxides alone it was hardly better than predicting no change. Barriers for electrons failed the same check (1.6 eV off, no better than no change), and oxynitrides, the interface's own dipole and the other properties are unchecked.", "properties": {"barrier for holes": {"bar": "missed, with an error in a change of 0.63 eV, where 0.5 was allowed and predicting no change gives 1.03", "least_change_taken_as_resolved": "0.65 eV"}}, "failed": {"barrier for electrons": "an error in a change of 1.63 eV, against a bar of 0.50 and 1.60 for predicting no change"}}, "known_limit": "Against 12 measured cases on GaN and SiC, ten of this method's conduction edges were within about 0.8 eV, as often high as low. MgO's was about 3 eV too low, and that of an oxide of Al and Ti 1.5 eV too high. So a change in the barrier for electrons between insulators was no better than predicting none. Where our DFT code holds a lanthanide's 4f shell in the core, it uses pslibrary's PAW files with an added f projector. That projector was set by agreement with VASP, so a repeat in VASP isn't wholly independent.", "caveats": ["The learned potential treated Nd as La. DFT has Nd with its 4f shell in the core, so the edges leave out any 4f levels.", "By our own rule, a cell is partly crystallised if its cations' strongest Bragg peak is over half a perfect crystal's. Glassy ones have 0.15 to 0.4 of it, and some lie between.", "The hybrid's gaps of these glasses can miss those of real films by about 2 eV either way. Silica's is 9.9 eV against a measured 8.9 (Afanas'ev and Stesmans, 2000), and MgO's barriers on GaN are 2.3 eV for holes and 0.1 for electrons, against a measured 1.2 and 2.8 (Supardan and colleagues, 2019)."], "quench_ps": 13.8, "partly_crystallised": false, "density_g_cm3": 6.318, "optical_permittivity_zz": 3.976, "gap_ev": {"r2scan": 3.594, "hse06": 4.567, "dielectric_dependent_pbe0": 5.314, "dielectric_dependent_pbe0_with_vibrations": 5.092}, "cations": {"Al": {"anions_around": 4.0, "median_bond_angstrom": 1.761}, "Nd": {"anions_around": 6.353, "median_bond_angstrom": 2.406}}, "largest_force_left_ev_angstrom": 0.016, "structure_from_learned_potential": {"lattice_angstrom": [[11.783, 0.0, 0.0], [0.0, 11.783, 0.0], [0.0, 0.0, 11.783]], "sites_fractional": [["O", 0.5343, 0.4589, 0.0258], ["O", 0.2001, 0.9554, 0.2618], ["Nd", 0.9021, 0.5371, 0.7837], ["Nd", 0.5089, 0.3448, 0.4059], ["Nd", 0.0018, 0.4013, 0.0668], ["O", 0.6341, 0.3391, 0.2376], ["Nd", 0.816, 0.0784, 0.0582], ["O", 0.252, 0.8475, 0.0153], ["Nd", 0.2356, 0.5204, 0.2933], ["Nd", 0.5055, 0.0296, 0.4682], ["Nd", 0.9111, 0.896, 0.8249], ["Al", 0.9914, 0.1053, 0.5665], ["O", 0.1109, 0.798, 0.5504], ["O", 0.6439, 0.6601, 0.3762], ["Nd", 0.6038, 0.8646, 0.0406], ["Nd", 0.8885, 0.7175, 0.0839], ["Nd", 0.5973, 0.4797, 0.6668], ["O", 0.4568, 0.1595, 0.3221], ["O", 0.1, 0.1868, 0.1831], ["O", 0.6573, 0.8892, 0.5078], ["O", 0.7008, 0.5528, 0.8366], ["Nd", 0.3548, 0.0005, 0.8961], ["Nd", 0.6302, 0.1235, 0.772], ["O", 0.7937, 0.8812, 0.9845], ["O", 0.8997, 0.3682, 0.9016], ["Al", 0.7827, 0.355, 0.2458], ["O", 0.0046, 0.9999, 0.6685], ["O", 0.1991, 0.0864, 0.9848], ["Nd", 0.0826, 0.8019, 0.3493], ["O", 0.8624, 0.0858, 0.491], ["O", 0.9823, 0.237, 0.632], ["Al", 0.04, 0.6726, 0.5871], ["Nd", 0.5238, 0.1623, 0.1357], ["Nd", 0.0813, 0.1853, 0.8196], ["Nd", 0.091, 0.9524, 0.0799], ["O", 0.1853, 0.5017, 0.1113], ["Nd", 0.7018, 0.3685, 0.9394], ["O", 0.6684, 0.432, 0.485], ["O", 0.1907, 0.3513, 0.3934], ["Nd", 0.5522, 0.8421, 0.6859], ["Nd", 0.1646, 0.6668, 0.992], ["Nd", 0.074, 0.3981, 0.5525], ["Nd", 0.3046, 0.5289, 0.6919], ["O", 0.6666, 0.0145, 0.1756], ["O", 0.8738, 0.7769, 0.3976], ["O", 0.6654, 0.1703, 0.966], ["O", 0.2317, 0.0844, 0.7445], ["O", 0.4332, 0.5169, 0.3193], ["O", 0.813, 0.5009, 0.2167], ["O", 0.3979, 0.8672, 0.5499], ["O", 0.9123, 0.7175, 0.6613], ["O", 0.151, 0.3052, 0.9721], ["O", 0.4781, 0.6996, 0.0897], ["Nd", 0.7804, 0.2784, 0.557], ["Nd", 0.2231, 0.963, 0.5912], ["O", 0.0365, 0.5931, 0.4542], ["O", 0.9765, 0.5758, 0.9749], ["Nd", 0.5913, 0.5627, 0.1973], ["O", 0.4223, 0.41, 0.5707], ["O", 0.9656, 0.0579, 0.926], ["O", 0.8525, 0.2651, 0.1465], ["O", 0.4531, 0.4336, 0.7961], ["Nd", 0.2512, 0.165, 0.3352], ["O", 0.4482, 0.9925, 0.072], ["O", 0.0922, 0.091, 0.4576], ["O", 0.5048, 0.8273, 0.8734], ["O", 0.098, 0.569, 0.6796], ["O", 0.3054, 0.5772, 0.884], ["O", 0.4753, 0.0252, 0.7141], ["O", 0.0193, 0.806, 0.9519], ["O", 0.7327, 0.9516, 0.7324], ["O", 0.9256, 0.9791, 0.2075], ["O", 0.7048, 0.7296, 0.1519], ["O", 0.277, 0.7127, 0.3355], ["Nd", 0.4979, 0.6234, 0.9058], ["Nd", 0.3523, 0.8451, 0.1904], ["O", 0.6917, 0.3124, 0.7492], ["O", 0.4836, 0.6489, 0.6605], ["O", 0.3292, 0.1141, 0.5155], ["Nd", 0.9507, 0.1434, 0.3087], ["O", 0.3284, 0.2454, 0.1314], ["Nd", 0.3547, 0.3766, 0.9626], ["Nd", 0.8237, 0.5663, 0.4225], ["Nd", 0.7033, 0.8502, 0.3105], ["Al", 0.1983, 0.2042, 0.073], ["O", 0.8778, 0.4599, 0.5986], ["O", 0.0644, 0.7332, 0.1719], ["O", 0.4227, 0.2014, 0.8801], ["O", 0.5011, 0.8608, 0.3227], ["Nd", 0.3731, 0.2313, 0.6796], ["O", 0.2096, 0.3449, 0.7015], ["O", 0.5882, 0.1935, 0.5578], ["Nd", 0.8434, 0.8887, 0.5618], ["Nd", 0.4551, 0.7044, 0.4401], ["O", 0.8592, 0.3207, 0.3726]]}, "structure_after_r2scan": {"lattice_angstrom": [[11.607, 0.19, 0.236], [0.19, 11.306, 0.071], [0.236, 0.071, 11.873]], "sites_fractional": [["O", 0.5456, 0.4482, 0.013], ["O", 0.1931, 0.9705, 0.2477], ["Nd", 0.9038, 0.54, 0.7783], ["Nd", 0.5055, 0.3602, 0.4106], ["Nd", 0.0026, 0.3982, 0.0667], ["O", 0.6328, 0.3459, 0.2446], ["Nd", 0.8188, 0.0732, 0.0653], ["O", 0.2601, 0.835, 0.0147], ["Nd", 0.2219, 0.5251, 0.3001], ["Nd", 0.4978, 0.0294, 0.4766], ["Nd", 0.9154, 0.901, 0.8234], ["Al", 0.992, 0.1031, 0.565], ["O", 0.1006, 0.8046, 0.5316], ["O", 0.633, 0.651, 0.3726], ["Nd", 0.6073, 0.8684, 0.0463], ["Nd", 0.8903, 0.7181, 0.0836], ["Nd", 0.5917, 0.4722, 0.6698], ["O", 0.4575, 0.1703, 0.3325], ["O", 0.1023, 0.2204, 0.1888], ["O", 0.6532, 0.8916, 0.5116], ["O", 0.7041, 0.5449, 0.8281], ["Nd", 0.357, 0.9906, 0.9011], ["Nd", 0.6207, 0.1174, 0.786], ["O", 0.7988, 0.8813, 0.9861], ["O", 0.9211, 0.3545, 0.8894], ["Al", 0.7832, 0.3558, 0.2445], ["O", 0.0037, 0.9911, 0.6641], ["O", 0.2022, 0.0888, 0.992], ["Nd", 0.0748, 0.8247, 0.3385], ["O", 0.8614, 0.0901, 0.4933], ["O", 0.9826, 0.2371, 0.6335], ["Al", 0.0379, 0.6737, 0.5748], ["Nd", 0.5285, 0.1636, 0.1478], ["Nd", 0.0798, 0.2001, 0.8247], ["Nd", 0.0915, 0.9464, 0.0664], ["O", 0.1595, 0.5031, 0.1284], ["Nd", 0.7211, 0.3592, 0.9305], ["O", 0.6696, 0.4345, 0.4896], ["O", 0.2061, 0.3503, 0.4035], ["Nd", 0.5545, 0.8363, 0.6857], ["Nd", 0.1646, 0.6576, 0.9983], ["Nd", 0.0813, 0.396, 0.5558], ["Nd", 0.3029, 0.531, 0.702], ["O", 0.6671, 0.0094, 0.1846], ["O", 0.8675, 0.7753, 0.3979], ["O", 0.6658, 0.1661, 0.9736], ["O", 0.2296, 0.0699, 0.7538], ["O", 0.4248, 0.5197, 0.3003], ["O", 0.8197, 0.5039, 0.2113], ["O", 0.391, 0.8438, 0.5657], ["O", 0.9126, 0.7225, 0.6634], ["O", 0.165, 0.3149, 0.9681], ["O", 0.484, 0.7065, 0.0926], ["Nd", 0.7824, 0.2799, 0.56], ["Nd", 0.2184, 0.9522, 0.5974], ["O", 0.0398, 0.5841, 0.4474], ["O", 0.969, 0.5743, 0.9696], ["Nd", 0.5911, 0.5613, 0.1917], ["O", 0.4182, 0.5003, 0.5422], ["O", 0.9678, 0.0613, 0.9267], ["O", 0.8523, 0.2621, 0.143], ["O", 0.4392, 0.3923, 0.7645], ["Nd", 0.2546, 0.1646, 0.3348], ["O", 0.4476, 0.9964, 0.0786], ["O", 0.0906, 0.0846, 0.45], ["O", 0.5179, 0.8405, 0.8782], ["O", 0.1024, 0.5714, 0.6698], ["O", 0.3182, 0.563, 0.8965], ["O", 0.4744, 0.0214, 0.6992], ["O", 0.0307, 0.8024, 0.9403], ["O", 0.734, 0.9477, 0.7328], ["O", 0.9342, 0.9829, 0.2065], ["O", 0.7056, 0.7299, 0.1554], ["O", 0.2649, 0.7221, 0.333], ["Nd", 0.5033, 0.6305, 0.9102], ["Nd", 0.3511, 0.8498, 0.1917], ["O", 0.6995, 0.2984, 0.7492], ["O", 0.489, 0.6459, 0.7136], ["O", 0.3158, 0.104, 0.5157], ["Nd", 0.9594, 0.1468, 0.3078], ["O", 0.3384, 0.2456, 0.1271], ["Nd", 0.374, 0.3631, 0.9528], ["Nd", 0.8233, 0.5595, 0.4161], ["Nd", 0.6909, 0.8423, 0.3178], ["Al", 0.2045, 0.2117, 0.0763], ["O", 0.8758, 0.4622, 0.5965], ["O", 0.0621, 0.7439, 0.1666], ["O", 0.4344, 0.1799, 0.8734], ["O", 0.4879, 0.871, 0.3304], ["Nd", 0.3674, 0.2126, 0.6811], ["O", 0.2054, 0.3419, 0.6987], ["O", 0.5582, 0.2177, 0.5654], ["Nd", 0.84, 0.8902, 0.5613], ["Nd", 0.4377, 0.6905, 0.4361], ["O", 0.8582, 0.323, 0.3695]]}, "run_times": ["r²SCAN and HSE06 on the channel's crystal in our DFT code (4 atoms): 11 s on 16 vCPUs (Intel Xeon).", "melt, quench and vibrations of the glass with PET-MAD, 6 runs (95 atoms): 1,573 to 1,672 s each on 4 vCPUs (AMD EPYC).", "r²SCAN relaxation of the glass in our DFT code, 6 runs (95 atoms): 201 to 1,237 s each on 16 vCPUs (Intel Xeon).", "levels of the glass in our DFT code, once with HSE06 and twice with dielectric-dependent PBE0, 6 runs (95 atoms): 348 to 657 s each on 16 vCPUs (Intel Xeon).", "melt and quench of the insulator on the channel with PET-MAD, 10 runs (277 atoms): 1,190 to 2,598 s each on 16 vCPUs (AMD EPYC).", "r²SCAN relaxation of the stack in our DFT code, 10 runs (367 atoms): 561 to 1,844 s each on 16 vCPUs (Intel Xeon)."]}